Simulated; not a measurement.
{"formula": "YAlSe3", "space_group": "Pm", "property": "refractive index and optical absorption", "method": {"name": "r²SCAN+rVV10 by independent particles, moved to HSE06's gap, without excitons, local fields, phonons or spin–orbit coupling", "program": "dft", "known_error": "In our tests on 54 crystals with direct gaps over 1.2 eV, it missed the refractive index measured below the gap by 3% on average, while Abbe numbers were about a quarter too high, and absorption near the edge was often only half the measured."}, "notes": ["The onsets share the error of HSE06's gap. In our tests on 150 semiconductors to which it gave 1 to 4 eV, HSE06 missed the measured gap by 0.3 eV on average, and was up to about 1 eV too narrow in ionic ones.", "Coordinates of k are in the reciprocal axes of the conventional cell.", "The remaining notes are on the crystal's structure and ground state.", "The gap in r²SCAN+rVV10 is typically 20 to 30% too narrow, by our tests."], "caution": "The crystal's structure or ground state is in some doubt; see the notes after the results.", "structure": {"cell": {"a": 8.766, "b": 3.881, "c": 10.061, "beta": 115.1}, "sites": [["Y", "1a", 0, 0, 0], ["Y", "1a", 0.1222, 0, 0.6799], ["Al", "1b", 0.188, 0.5, 0.4057], ["Al", "1b", 0.6724, 0.5, 0.7602], ["Se", "1a", 0.2527, 0, 0.2954], ["Se", "1a", 0.7655, 0, 0.6714], ["Se", "1b", 0.1715, 0.5, 0.9094], ["Se", "1b", 0.3729, 0.5, 0.6656], ["Se", "1b", 0.7789, 0.5, 0.0187], ["Se", "1b", 0.9486, 0.5, 0.4546]], "relaxed_in": "r²SCAN+rVV10", "starting_structure": "a calculated one from the Alexandria database"}, "values": {"refractive_index_at_long_wavelengths": 2.27, "electronic_permittivity": 5.17, "refractive_index_at_589_nm": 2.43, "refractive_index_at_589_nm_by_polarisation": {"at 51° from a": 2.33, "at 26° from c": 2.43, "along b": 2.54}, "birefringence_at_long_wavelengths": 0.124, "birefringence_at_589_nm": 0.212, "abbe_number": null, "onset_of_direct_absorption_at_1_per_μm_eV": 2.51, "onset_above_band_gap_eV": 0.04, "onset_of_direct_absorption_at_10_per_μm_eV": 3.68, "direct_absorption_at_589_nm_per_μm": 0, "efficiency_of_an_ideal_solar_cell_0.5_μm_thick_by_direct_absorption_percent": 11.7}, "ground_state": {"method": "r²SCAN+rVV10", "program": "dft", "energy_above_hull_meV_per_atom": 64, "magnetic_order": "none"}, "notes_on_the_results": {"notes": ["Every transition is moved up by 0.47 eV, which makes the least direct gap 2.51 eV, as in HSE06. The band gap in HSE06 is 2.47 eV, and without phonons nothing is absorbed between the two.", "The transition across r²SCAN+rVV10's least direct gap, at the zone-boundary point k = (0.5, 0, 0), is weak: its Kane energy 2|p|²/m is 0.80 eV, as a mean over polarisations. The first transition at that point whose mean Kane energy is 1 eV or more lies 1.50 eV higher.", "Some polarisation reaches 1 per μm at 2.51 eV, and at 2.95 eV all of them do, a spread of 0.44 eV. The first polarisation lies along b and the last perpendicular to the bc plane, 90° apart.", "Up to 10 eV, the mean ε₂, smoothed by 0.1 eV, has peaks of 0.80 at 2.7 eV and 7.7 at 5.7 eV.", "The mean index rises by 0.2598 from 656 to 486 nm, for an Abbe number of 5.5, which doesn't count, since the crystal absorbs at or near those wavelengths.", "Sunlight (AM1.5G) offers 6.5 mA/cm² above the band gap of 2.47 eV, of which a film 500 nm thick on a mirror, with no reflection at its front, absorbs 5.9. With only the radiative loss of a perfect absorber with that gap, a film's efficiency would be 11.7%.", "The remaining notes are on the crystal's structure and ground state.", "Another structure of this formula, one from Alexandria in space group Pm too but with its atoms arranged differently, lies 39 meV per atom below the crystal."]}, "run_times": {"this_property": ["HSE06 single point with band energies (10 atoms, 48 k-points, bands at 3 k-points): 25 s on 16 vCPUs (AMD EPYC).", "r²SCAN+rVV10 single point with independent-particle optics (10 atoms, 60 k-points, 30-point k-mesh for the optics, 127 bands, k·p interpolation between the k-points): 75 s on 4 vCPUs (AMD EPYC).", "r²SCAN+rVV10 single point with independent-particle optics (10 atoms, 60 k-points, 1 k-point for the optics, 30 empty bands): 46 s on 4 vCPUs (AMD EPYC).", "Together these used 15 vCPU-minutes."]}}